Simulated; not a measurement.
{"formula": "Cu(OH)F", "space_group": "P2_1/c", "property": "electric field gradients and quadrupole couplings", "method": {"name": "r²SCAN+U+rVV10 (U = 3 eV on Cu)", "program": "dft", "known_error": "In our tests on 74 crystals, none a known magnet or with a U, 83 quadrupole couplings lay typically 10% from the measured ones, but small ones can be far off, and in four salts with nearly degenerate d orbitals Fe's Mössbauer splittings were mostly 1.6 to 3 times too large."}, "notes": ["The gradients are for atoms at rest. Vzz is the tensor's principal value of largest size. A coupling is the size of eQVzz/h, for the isotope's tabulated quadrupole moment Q (Stone, IAEA, INDC(NDS)-0833, 2021).", "The gradients are those of the magnetic state, whose order, uneven filling of the orbitals or slight distortion can give a site a gradient or an asymmetry that the structure's symmetry forbids. Where it makes a site's atoms differ, the largest is given. An NQR line leaves out the hyperfine field of that order, which would split it.", "Our tests had no ²H. Where water or a CH₃, NH₃ or NH₄ group turns, a measured coupling is an average, and can be far smaller.", "The remaining notes are on the crystal's structure and ground state.", "In our tests on ten oxides and oxychlorides of divalent Cu, the gap in r²SCAN with a U missed measured ones by 0.4 eV on average, and was from 1.0 too narrow to 0.4 too wide.", "r²SCAN+U+rVV10 can choose the wrong magnetic order, or give one to a crystal that really has none."], "caution": "The crystal's structure or ground state is in some doubt; see the notes after the results.", "values": {"sites": {"Cu": {"Vzz_1e21_V_per_m2": -18.7, "asymmetry": 0.17, "Vzz_axis": "at 87° to its shortest bond (to F)", "isotope": "63Cu", "quadrupole_coupling_size_MHz": 99.5, "highest_NQR_line_MHz": 50.0}, "O": {"Vzz_1e21_V_per_m2": 7.0, "asymmetry": 0.22, "isotope": "17O", "quadrupole_coupling_size_MHz": 4.33, "highest_NQR_line_MHz": 1.29}, "H": {"Vzz_1e21_V_per_m2": 3.05, "asymmetry": 0.01, "isotope": "2H", "quadrupole_coupling_size_MHz": 0.211, "highest_NQR_line_MHz": 0.159}, "F": {"Vzz_1e21_V_per_m2": 5.83, "asymmetry": 0.51}}}, "structure": {"cell": {"a": 5.041, "b": 6.3, "c": 5.269, "beta": 113.06}, "sites": [["Cu", "4e", 0.0086, 0.1208, 0.2423], ["O", "4e", 0.1789, 0.637, 0.6635], ["H", "4e", 0.3923, 0.6357, 0.7484], ["F", "4e", 0.2671, 0.1148, 0.6301]], "relaxed_in": "r²SCAN+U+rVV10 (U = 3 eV on Cu)", "starting_structure": "a measured one from the Crystallography Open Database"}, "ground_state": {"method": "r²SCAN+U+rVV10", "program": "dft", "energy_above_hull_meV_per_atom": 0, "magnetic_order": "antiferromagnetic"}, "notes_on_the_results": {"notes": ["By Löwdin's projections, Cu's d orbitals hold 9.23 electrons, and dxy + dx²−y² − (dxz + dyz)/2 − dz² is −0.71, with z along the axis of Vzz. These counts move charge from anions to cations, so they compare only between sites with like neighbours, and to about 0.03 electron. A positive imbalance makes Vzz more positive, but uneven p orbitals, which aren't counted, often outweigh it.", "The remaining notes are on the crystal's structure and ground state.", "The electrons with a U may settle in several states, and this is the lowest that a search found in this cell."]}, "run_times": {"this_property": ["r²SCAN+U+rVV10 single point with electric field gradients (32 atoms, 126 k-points, spin-polarised): 58 s on 16 vCPUs (AMD EPYC).", "r²SCAN+U+rVV10 single point (32 atoms, 126 k-points, spin-polarised): 62 s on 16 vCPUs (AMD EPYC).", "Together these used 32 vCPU-minutes."]}}